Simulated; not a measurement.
{"formula": "Ca3TaO6", "space_group": "R-3", "property": "surface energy and work function", "of": {"face": "(1 0 -1 1)", "terminations": ["O, with Ca at 0.13 Å, O at 0.24 Å and Ta at 0.54 Å beneath it as cut", "O, with Ca at 0.21 Å beneath it as cut"]}, "method": {"name": "r²SCAN on a slab", "program": "dft", "known_error": "In our r²SCAN tests on four faces of Fe and Ni, work functions were 0.25 to 1.0 eV too low, and Fe's mean surface energy matched measurement; other magnets' are untested."}, "notes": ["Those differ slightly, which adds to the error of any difference between the runs, and can by itself fail a check.", "The slab was started in the crystal's magnetic order, and no other was tried at the face.", "The surface stress is rough: in our test on one face of a metal, it went from 0.8 to 1.9 N/m with the mesh and the thickness.", "The cut breaks 13.8 Ca–O (2.30 to 2.45 Å) and 2.3 Ta–O (1.99 Å) bonds per nm², for the two new faces together.", "The slab's two sides differ, so its energy and stress are their means, and any pair of numbers is in the order of the terminations.", "The slab is bare and stoichiometric. A learned potential (PET-OMat) chose its cut and starting positions, from which r²SCAN relaxed it, with its middle held. A reconstruction may have been missed, and no other thickness was tried.", "The values leave out spin–orbit coupling.", "The remaining notes are on the crystal's structure and ground state.", "r²SCAN can give a metal moments that are too large, or that the real one lacks, and can choose the wrong order."], "caution": "The crystal's structure or ground state is in some doubt; see the notes after the results.", "structure": {"cell": {"a": 9.479, "c": 11.057}, "sites": [["Ca", "18f", 0.0396, 0.2688, 0.206], ["Ta", "3a", 0, 0, 0], ["Ta", "3b", 0, 0, 0.5], ["O", "18f", 0.0259, 0.179, 0.892], ["O", "18f", 0.0284, 0.1905, 0.4038]], "relaxed_in": "r²SCAN", "starting_structure": "a calculated one from the Alexandria database", "slab": {"atoms": 40, "thickness_A": 13.2, "surface_cell": {"a": 6.6, "b": 6.6, "gamma": 91.8}}}, "values": {"mean_surface_energy_J_per_m2": 0.89, "work_function_eV": [5.38, 5.26], "mean_tensile_surface_stress_averaged_over_directions_N_per_m": 0.3, "outer_atoms_move_out_from_slab_middle_A": [{"O": -0.12}, {"O": -0.01}]}, "ground_state": {"method": "r²SCAN", "program": "dft", "energy_above_hull_meV_per_atom": 93, "magnetic_order": "ferromagnetic", "kind_of_order_is_decided_in_this_method": false}, "notes_on_the_results": {"notes": ["Another cut of this face gives 0.81 J/m², as the mean of its two sides.", "The remaining notes are on the crystal's structure and ground state.", "The magnetic order is undecided, since the lowest states are too close to rank with confidence.", "The crystal's carriers and moments are those of holes in its anions' p bands. A functional without exact exchange spreads such holes too far, and so can a hybrid on the same symmetric structure. A real crystal would probably trap them, on single anions or in bonds between two, and not be a magnetic metal."]}, "run_times": {"this_property": ["The learned potential PET-OMat, first guess at the structure, which DFT may not use (20 atoms): 17 s on 4 vCPUs (AMD EPYC).", "The learned potential PET-OMat, screening and relaxations of candidate slabs, 4 runs: from 76 s (at most 96 atoms, 1 face) to 5.7 min (at most 96 atoms, 12 faces) on 16 vCPUs, summing to 13 min.", "r²SCAN relaxation in a fixed cell (80 atoms, 18 k-points, spin-polarised, cell with vacuum, 9 steps): 21 s on one H100 GPU.", "r²SCAN single point, 3 runs (spin-polarised): from 1.9 min (20 atoms, 792 k-points) to 12 min (80 atoms, 36 k-points, cell with vacuum) on 16 vCPUs (AMD EPYC), summing to 24 min.", "r²SCAN relaxation in a fixed cell (80 atoms, 18 k-points, spin-polarised, cell with vacuum, 18 steps): 2.5 h on 16 vCPUs (AMD EPYC).", "r²SCAN relaxation in a fixed cell, 3 runs (spin-polarised, cell with vacuum): from 5.0 min (40 atoms, 36 k-points, 10 steps) to 8.1 min (40 atoms, 36 k-points, 15 steps) on 16 vCPUs (AMD EPYC), summing to 21 min.", "r²SCAN single point, 5 runs (spin-polarised): from 1.7 min (20 atoms, 756 k-points) to 6.2 min (40 atoms, 81 k-points, cell with vacuum) on 16 vCPUs (AMD EPYC), summing to 20 min.", "Together these used 62 vCPU-hours and 21 s of an H100.", "These runs were for 5 cuts of its faces together."]}}